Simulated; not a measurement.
{"material": "amorphous As₄₀Ge₂₀Te₄₀", "family": "infrared chalcogenide glasses", "design": {"base": "Te", "second": "Ge", "second_percent": 20, "third": "As", "third_percent": 40, "fourth": null, "fourth_percent": 0}, "nominal_atomic_percent": {"As": 40.0, "Ge": 20.0, "Te": 40.0}, "method": "A learned potential (a NEP) cooled 6 melts of about 100 atoms (starting temperature 1200 K) at 0.7 K/ps, under 0.3 GPa, and another, PET-MAD, annealed them. r²SCAN+rVV10 then relaxed each glass's atoms and volume at 0 K. The melts were cooled under a load, which was chosen to bring six trial glasses near their measured densities. So fast a quench leaves more disorder than a real glass has, and the composition may really crystallise or unmix. VASP then calculated the cells in r²SCAN+rVV10 at one k-point, without spin. A cell counts as relaxed if no force is over 0.15 eV/Å. A learned potential proposes how the ions follow a strain or a field, and directions in which it slides are pinned. That can leave one cell's modulus a fifth too high. The moduli are Voigt's averages, an upper bound. Neighbours are counted within 0.4 Å of the sum of their covalent radii but not across four-membered rings, and their means are over the atoms. The mean bond length averages each kind of bond's median. The formation energy is from the elements' crystals and molecules, whose runs had their own cutoff and k-meshes, with no correction. The electrons' responses are plain r²SCAN's. The spectrum is of independent electrons on a finer mesh, with the empty bands raised by HSE06's shift. Tauc's line is fitted where α is 100,000 to 400,000 per cm. The index is at 1550 nm, from that spectrum alone. The index leaves out the defects' absorption, below the Tauc gap or under 0.25 eV in r²SCAN. A nearly gapless cell's index can be a fifth from the others'.", "check_against_measurements": {"summary": "Against measurements on chalcogenide films and glasses, this method's mean error, and its root-mean-square error in a change, were: density 3% low and 4% (32 cases, and 1 with no value); Young's modulus 14% low and 20% (32 cases); index 7% high and 11% (18 cases); dielectric constant κ 4% high and 24% (8 cases, and 2 with no value); Tauc gap 22% low and 29% (27 cases). Over amorphous materials of all sorts, they were 1% high and 2% for 50 bond lengths, and 1% high and 13% for 53 coordination numbers. Between like materials the Tauc gap did no better than predicting no change. There were too few cases to judge dielectric constant κ. No formation energy or thermal conductivity was compared.", "properties": {"density": {"bar": "met", "least_change_taken_as_resolved": "10%"}, "Young's modulus": {"bar": "missed, with an error in a change of 20%, against a bar of 13% and 44% for predicting no change", "least_change_taken_as_resolved": "22%"}, "refractive index": {"bar": "missed, with an error in a change of 11%, against a bar of 3.5% and 22% for predicting no change", "least_change_taken_as_resolved": "13%"}, "mean bond length": {"bar": "missed, with an error in a change of 2.7% among films, against a bar of 2% and 22% for predicting no change", "least_change_taken_as_resolved": "4%"}, "mean coordination number": {"bar": "missed, with an error in a change of 13% (15% among films), against a bar of 10% and 69% for predicting no change", "least_change_taken_as_resolved": "17%"}}, "failed": {"Tauc gap, between like materials": "an error in a change of 29%, against a bar of 9% and 24% for predicting no change"}}, "density_g_per_cm3": {"mean": 5.182, "standard_error": 0.027, "cells": 6}, "youngs_modulus_gpa": null, "refractive_index": null, "static_dielectric_constant": null, "tauc_gap_ev": {"mean": 0.684, "standard_error": 0.036, "cells": 4}, "mean_coordination": {"mean": 2.81, "standard_error": 0.007, "cells": 6}, "mean_bond_length_angstrom": {"mean": 2.58, "standard_error": 0.003, "cells": 6}, "formation_energy_ev_per_atom": {"mean": 0.082, "standard_error": 0.002, "cells": 6}, "reuss_lower_bound_on_youngs_modulus_gpa": null, "neighbours": {"As": {"As": {"number": 1.675, "median_distance_angstrom": 2.494}, "Ge": {"number": 0.629, "median_distance_angstrom": 2.485}, "Te": {"number": 0.721, "median_distance_angstrom": 2.64}}, "Ge": {"As": {"number": 1.258, "median_distance_angstrom": 2.485}, "Ge": {"number": 0.267, "median_distance_angstrom": 2.528}, "Te": {"number": 2.3, "median_distance_angstrom": 2.641}}, "Te": {"As": {"number": 0.721, "median_distance_angstrom": 2.64}, "Ge": {"number": 1.15, "median_distance_angstrom": 2.641}, "Te": {"number": 0.217, "median_distance_angstrom": 2.799}}}, "spectrum": {"note": "Near and below the gap it includes the defect states that so fast a quench leaves. There one cell's transition can dominate, and so coarse a mesh can exaggerate it.", "photon_energy_ev": [0.2, 0.7, 1.2, 1.7, 2.2, 2.7, 3.2, 3.7], "epsilon_2": [0.0, 1.599, 5.925, 10.176, 12.74, 13.92, 14.417, 14.285]}, "each_cells_hse06_gap_between_levels_at_gamma_ev": [0.585, 0.812, 0.968, 0.666], "hse06_shift_of_the_spectrum_ev": 0.335, "each_cells_refractive_index": [null, 4.17, 3.884, null], "notes_on_the_results": {"why_null": "Values of refractive_index and each_cells_refractive_index that aren't known to be sound are left out. Values of youngs_modulus_gpa, reuss_lower_bound_on_youngs_modulus_gpa and static_dielectric_constant that aren't known to be sound are left out.", "remarks": ["Cell 1 gave no response to a field. Its gap in r²SCAN is under 0.25 eV on the spectrum's finer mesh, which is too narrow for a finite field, and its response is left out.", "Cell 4 gave no response to a field. Its gap in r²SCAN is under 0.25 eV on the spectrum's finer mesh, which is too narrow for a finite field, and its response is left out.", "HSE06's highest filled and lowest empty levels at Γ may be a defect's.", "HSE06's shift is how much further apart it puts the six levels on each side of the gap, on average, than r²SCAN does.", "Tauc's line is fitted to the cells' mean r²SCAN spectrum of independent electrons, raised by HSE06's shift, where α is 100,000 to 400,000 cm⁻¹.", "The cells that have a spectrum have a mean density of 5.191 g/cm³."]}, "run_times": ["melt and quench on a learned NEP in LAMMPS, and an anneal on PET-MAD-S 1.6, 6 runs (100 atoms): 776 to 1,273 s each on 4 vCPUs (AMD EPYC, Intel Xeon).", "r²SCAN+rVV10 relaxation in VASP, 6 runs (100 atoms): 326 to 850 s each on 16 vCPUs (AMD EPYC, Intel Xeon).", "r²SCAN response to a field in VASP, 4 runs (100 atoms): 1,393 to 4,771 s each on 16 vCPUs (AMD EPYC, Intel Xeon).", "r²SCAN+rVV10 force constants in VASP, 4 runs (100 atoms): 413 to 790 s each on 16 vCPUs (AMD EPYC).", "r²SCAN+rVV10 elastic constants in VASP, 6 runs (100 atoms): 723 to 913 s each on 16 vCPUs (AMD EPYC, Intel Xeon).", "HSE06 levels in VASP, 4 runs (100 atoms): 193 to 271 s each on 16 vCPUs (AMD EPYC).", "r²SCAN optical spectrum in VASP, 4 runs (100 atoms): 346 to 412 s each on 16 vCPUs (AMD EPYC, Intel Xeon)."]}